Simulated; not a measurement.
{"formula": "Na2IrTeO6", "space_group": "R3", "property": "refractive index and optical absorption", "method": {"name": "r²SCAN by independent particles, moved to HSE06's gap, without excitons, local fields, phonons or spin–orbit coupling", "program": "dft", "known_error": "We have no test on magnets, and in our tests on 54 other crystals with direct gaps over 1.2 eV, it missed the refractive index measured below the gap by 3% on average."}, "notes": ["Spin–orbit coupling, which is left out, may change the gap and this spectrum.", "The onsets share the error of HSE06's gap. In our one test on a magnet of a 4d or 5d metal HSE06's gap was about 2 eV wider than the measured one, and in 44 magnetic insulators of 3d metals it missed by 0.7 eV on average.", "The remaining notes are on the crystal's structure and ground state.", "The magnetic orders were compared without spin–orbit coupling, which is strong on Ir, and can change which is lowest.", "r²SCAN can choose the wrong magnetic order, or give one to a crystal that really has none."], "caution": "Some of these results are doubtful; see the notes after them.", "structure": {"cell": {"a": 5.28, "c": 15.754}, "sites": [["Na", "3a", 0, 0, 0], ["Na", "3a", 0, 0, 0.2809], ["Ir", "3a", 0, 0, 0.4754], ["Te", "3a", 0, 0, 0.8018], ["O", "9b", 0.0004, 0.3777, 0.0693], ["O", "9b", 0.0509, 0.7029, 0.5414]], "relaxed_in": "r²SCAN", "starting_structure": "a calculated one, made by putting other elements into a structure from the Materials Project or the Crystallography Open Database and relaxing it with the learned potential PET-OMat"}, "values": {"refractive_index_at_long_wavelengths": 2.09, "electronic_permittivity": 4.37, "refractive_index_at_589_nm": 2.09, "refractive_index_at_589_nm_by_polarisation": {"across c": 2.24, "along c": 1.82}, "birefringence_at_long_wavelengths": 0.311, "birefringence_at_589_nm": 0.474, "abbe_number": null, "onset_of_direct_absorption_at_1_per_μm_eV": 1.85, "onset_above_band_gap_eV": 0.03, "onset_of_direct_absorption_at_10_per_μm_eV": 1.99, "direct_absorption_at_589_nm_per_μm": 15, "efficiency_of_an_ideal_solar_cell_0.5_μm_thick_by_direct_absorption_percent": 22.2}, "ground_state": {"method": "r²SCAN", "program": "dft", "energy_above_hull_meV_per_atom": 23, "magnetic_order": "ferromagnetic", "kind_of_order_is_decided_in_this_method": false}, "notes_on_the_results": {"notes": ["Every transition is moved up by 1.30 eV, which makes the least direct gap 1.84 eV, as in HSE06. That is also its band gap, to within 0.02 eV.", "The transition across r²SCAN's least direct gap is forbidden or nearly so: its Kane energy 2|p|²/m is under 0.01 eV. No transition at that point up to 3.0 eV higher has a mean Kane energy of 1 eV.", "The polarisations' onsets lie close together: their spread, from where one reaches 1 per μm to where all do, is 0.06 eV.", "Up to 9 eV, the mean ε₂, smoothed by 0.1 eV, has peaks of 2.7 at 2.1 eV, 3.4 at 4.5 eV and 5.7 at 7.4 eV.", "Light of 589 nm lies above the direct gap, so the index there is the real part of a complex one, which we haven't tested and which can change fast with the wavelength. The mean index doesn't rise from 656 nm to 486, where it is 2.60 and 1.79, so it has no Abbe number.", "Sunlight (AM1.5G) offers 19.0 mA/cm² above the band gap of 1.82 eV, of which a film 500 nm thick on a mirror, with no reflection at its front, absorbs 15.9. With only the radiative loss of a perfect absorber with that gap, a film's efficiency would be 22.2%. That is as uncertain as the absorption near the edge.", "The shift exceeds the gap that it corrects, so the strength of the absorption near the edge is uncertain. Where that absorption is strong, the index is uncertain too, even at long wavelengths. In a magnet one shift for all transitions is crude, and those within an ion's own shell, which colour many such crystals, are missing. Its magnetic order, with its orbitals, has less symmetry than the given structure, and so adds to any difference between polarisations. Domains, or warmth, would average that part out. If p, d or f levels of Ir and Te form a band edge, spin–orbit coupling mixes them, which can brighten a weak or forbidden transition, though not one that parity forbids.", "The order of its spins splits polarisations that the given structure makes alike, so the spread of the onsets is unsure, and the birefringence may owe something to that order.", "HSE06 can hold up moments and open a false gap in a compound of a 4d or 5d metal that is really a metal, as many ruthenates and molybdates are.", "The remaining notes are on the crystal's structure and ground state.", "The magnetic order is undecided, since an order that lay near or below parallel spins in rougher runs has no final run on this structure.", "A distortion to a lower symmetry strains the crystal by up to 0.6% and shifts atoms by up to 0.06 Å, which is averaged out in the structure that is given.", "Without a U, the gap in r²SCAN of a compound with moments on an open d shell can be several times too narrow."]}, "run_times": {"this_property": ["HSE06 single point with band energies (20 atoms, 30 k-points, bands at 7 k-points, spin-polarised): 80 s on 16 vCPUs (Intel Xeon).", "r²SCAN single point with independent-particle optics (20 atoms, 144 k-points, 155 bands, k·p interpolation between the k-points, spin-polarised): 68 s on 16 vCPUs (AMD EPYC).", "r²SCAN single point with independent-particle optics (20 atoms, 144 k-points, 1 k-point for the optics, 36 empty bands, spin-polarised): 2.0 min on 16 vCPUs (Intel Xeon).", "Together these used 72 vCPU-minutes."]}}